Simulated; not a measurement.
{"film": "amorphous In–Ga–Zn oxide (In:Ga:Zn = 3:1:2)", "defect": "one added H", "method": "Plane-wave PAW DFT in VASP 6.6.1, with the potentials In_d, Ga_d_GW, Zn, O and H, at 450 eV, in a periodic amorphous cell of about 72 metal atoms, made self-consistent at the one k-point (¼, ¼, ¼). Each run begins with a rough one in PBEsol, which in a charged cell gives a BRMIX warning, as it starts from neutral atoms. Every run is a single point at a structure that r²SCAN relaxed in our DFT code, in a cell that a learned potential had quenched. A defect's structure is a minimum from a search about one site. It needn't be the lowest there, nor its charge the stable one. The cell has one defect for about 100 O, and a uniform background cancels any charge. Its O are matched to the perfect film's by the least movement, which also names any vacant site, and a distance from the defect is from the nearest of that site and its H. r²SCAN and LAK are meta-GGAs, and HSE06 is a screened hybrid. A quadrupole coupling, as NMR sees it, is C_Q = eQV_zz/h, where V_zz is the largest principal value in size of the electric field gradient at the nucleus, with the atoms at rest and no spin. η is that tensor's asymmetry, from 0 to 1, and near 1 the sign of C_Q means little. Q is 2.85783 for ²H, −25.58 for ¹⁷O, 772 for ¹¹⁵In, 107 for ⁷¹Ga and 122 for ⁶⁷Zn, in mb (Pyykkö, Mol. Phys. 116, 1328, 2018), the last good to 8%. The cores are frozen, so their polarisation is left out. The atoms described are any H, any hydroxyl's O, the nearest metal to any H on metal and, where electrons are trapped, the nearby metal or pair of metals whose spheres gain most s electrons in r²SCAN. Beside an H, those must also match the metals that hold the electrons in our DFT code. If that leaves no O or no metal, the most changed one is added, which is that within 4 Å whose 1s level the defect moves most, up or down. In, Ga and Zn count as bonded to O within 2.65, 2.35 and 2.5 Å, and to H within 2.45, 2.2 and 2.25, and H to O within 1.3.", "film's_making": "The film is modelled by 7 cubic, periodic and stoichiometric cells of 168 atoms, with no surface and no hydrogen of their own. A learned potential cooled each from a melt, at 10 K/ps from 1,900 to 700 K, at no pressure. 1 more of this film's cells was dropped for beginning to crystallise. r²SCAN relaxed the cells to zero pressure, though a cube keeps a shear stress of about 1 GPa, and aged them: it put a vacancy (neutral, and +2) or a proton at each O, or a hydride beside each metal atom, relaxed, undid that and relaxed again, and kept any form that was over 0.04 eV lower with no O–O or metal–metal bond. A wider search can still find lower ones. A sputtered or ALD film isn't made so, and its structure may differ.", "known_errors": "Against PySCF's r²SCAN with all electrons in 11 small molecules, the gradients at In, Ga and Zn were on average 10 to 12% too small with the usual potentials, and 2 to 4% with semicore ones, which free the next s and p shells. With either they were about 4% too small at O, and 3% too large at H. In four cells of amorphous InGaZnO₄, semicore potentials raised In's by 10%, Ga's by 9% and Zn's by 4%. No value here is corrected for that. In five defects' cells with the usual potentials, a cutoff of 600 eV or four k-points moved an element's in r²SCAN by under 1% on average. No larger cell was tried, and no second code has repeated a film.", "lab_check": "Against seven measured couplings of Zn, Ga and O in crystalline oxides and hydroxides, r²SCAN's median miss was 20%, which misses our bar of 15%, LAK's 20% and HSE06's 18%. r²SCAN's were 20 to 26% too small at three Ga, 43% at the one Zn, and up to 17% too large at three O. With semicore potentials, which we tried afterwards, its median miss was 18%. We found none at In or H, or in a film.", "series": "Quadrupole couplings: added H atoms in amorphous In–Ga–Zn oxide (In:Ga:Zn = 3:1:2)", "cell": {"name": "cell 2, site 140", "atoms_with_no_defect": "In36 Ga12 Zn24 O96", "side_Å": 12.87, "film's_density_g/cm³": 6.19}, "charge": "+1", "hydrogen_is": "a hydroxyl", "atoms_within_4_Å_of_the_defect_or_described_below,_by_their_numbers_in_this_cell,_xyz_in_Å": "H 168: 0.00 0.00 0.00; O 149: -0.35 0.76 0.56; O 106: 0.49 -1.13 -0.90; Zn 67: -2.26 0.39 0.06; Zn 48: 0.78 0.28 2.19; Zn 64: 1.00 2.32 0.31; In 0: 0.28 0.38 -2.53; In 35: 2.49 -0.92 -0.25; O 121: 2.31 0.81 1.09; O 77: -1.80 0.13 -2.19; In 12: -0.79 -2.71 -0.39; O 128: -2.37 -1.61 0.57; O 140: 1.11 2.19 -1.66; O 105: 0.18 -1.31 2.95; O 87: 2.63 0.08 -2.09; O 162: -2.74 1.54 1.80; O 153: 2.30 -2.62 1.14; O 135: -0.01 1.78 3.25; O 130: -0.70 3.56 0.79; Ga 39: -1.34 2.64 2.25; In 21: -1.74 -2.19 2.66; O 79: -3.30 1.91 -0.82", "nuclei": [{"nucleus": "²H of atom 168", "is": "a hydroxyl's H", "neighbours_(and_how_many_O_each_metal_has)": "nearest O at 1.007 and 1.53 Å; its O has Zn at 2.01 Å (5 O), Zn at 2.04 Å (4 O), Zn at 2.08 Å (5 O)", "C_Q_MHz": {"r²SCAN": 0.17, "LAK": 0.165, "HSE06": 0.171}, "η": {"r²SCAN": 0.06, "LAK": 0.07, "HSE06": 0.06}}, {"nucleus": "¹⁷O of atom 149", "is": "a hydroxyl's O", "neighbours_(and_how_many_O_each_metal_has)": "Zn at 2.01 Å (5 O), Zn at 2.04 Å (4 O), Zn at 2.08 Å (5 O); H at 1.007 Å", "from_the_defect_Å": 1.01, "in_the_perfect_film": "Zn at 1.97 Å (4 O), Zn at 1.99 Å (5 O), Zn at 2.00 Å (4 O), Ga at 2.04 Å (5 O)", "moved_from_there_Å": 0.39, "in_the_perfect_film_in_r²SCAN": {"C_Q_MHz": -2.15, "η": 0.1}, "C_Q_MHz": {"r²SCAN": -3.61, "LAK": -3.91, "HSE06": -3.68}, "η": {"r²SCAN": 0.85, "LAK": 0.73, "HSE06": 0.88}}, {"nucleus": "⁷¹Ga of atom 39", "is": "the most changed metal within 4 Å", "neighbours": "O at 1.84, 1.84, 1.87 and 1.87 Å; nearest metal Zn at 2.86 Å", "from_the_defect_Å": 3.72, "in_the_perfect_film": "O at 1.84, 1.86, 1.91, 2.04 and 2.10 Å; nearest metal Zn at 2.93 Å", "moved_from_there_Å": 0.32, "in_the_perfect_film_in_r²SCAN": {"C_Q_MHz": 12.1, "η": 0.71}, "C_Q_MHz": {"r²SCAN": 10.9, "LAK": 10.9, "HSE06": 11.3}, "η": {"r²SCAN": 0.31, "LAK": 0.3, "HSE06": 0.34}}], "other_atoms_within_4_Å": {"columns": "the atom (and its neighbours), its distance from the defect in Å, C_Q in MHz in the perfect film in r²SCAN, the same here in r²SCAN, LAK and HSE06, and η here in r²SCAN", "rows": ["O 106 (In3, was In4) 1.53 3.19 2.77 2.56 2.98 0.90", "Zn 67 (5 O) 2.29 6.5 -13.5 -13.8 -14.0 0.70", "Zn 48 (4 O) 2.35 -21.9 -23.2 -23.6 -24.3 0.93", "Zn 64 (5 O, was 4 O) 2.54 19.6 -16.0 -16.3 -16.5 0.26", "In 0 (6 O) 2.57 -182 -160 -157 -170 0.83", "In 35 (6 O) 2.66 122 -116 -115 -123 0.67", "O 121 (In2Zn2) 2.68 -1.69 -1.91 -1.79 -2.00 0.90", "O 77 (InGaZn2) 2.83 -2.95 -3.29 -3.05 -3.54 0.58", "In 12 (5 O) 2.85 -168 -152 -150 -160 0.72", "O 128 (In3Zn) 2.92 -1.33 1.32 1.24 1.42 0.47", "O 140 (InGa2Zn) 2.96 3.21 1.80 1.70 1.85 0.52", "O 105 (In2Zn) 3.23 4.95 4.64 4.32 4.88 0.42", "O 87 (In2GaZn) 3.36 -2.98 -1.75 -1.64 -1.89 0.06", "O 162 (InGaZn2) 3.62 -3.10 -3.76 -3.68 -3.86 0.58", "O 153 (In2Ga) 3.67 -3.60 -3.38 -3.24 -3.44 0.84", "O 135 (InGaZn2) 3.71 -2.10 -2.17 -2.07 -2.29 0.23", "O 130 (In2GaZn, was In2Ga) 3.72 5.08 3.56 3.33 3.71 0.60", "In 21 (6 O, was 5 O) 3.86 -172 124 122 131 0.96", "O 79 (InGaZn) 3.90 -4.03 -4.04 -3.80 -4.29 0.21"]}, "run_times": ["r²SCAN ground state, with core levels and field gradients, in VASP, 2 runs (168 to 169 atoms): 549 to 850 s each on 16 vCPUs (AMD EPYC).", "LAK ground state, with core levels and field gradients, in VASP (169 atoms): 1,022 s on 16 vCPUs (AMD EPYC).", "HSE06 ground state, with core levels and field gradients, in VASP (169 atoms): 2,683 s on 16 vCPUs (Intel Xeon)."]}